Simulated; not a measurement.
{"formula": "CaNbO2N", "space_group": "P2_1/c", "property": "relaxed structure and formation energy", "method": {"name": "r²SCAN", "program": "dft", "known_error": "On oxides and halides in our tests, it missed measured formation enthalpies by 0.07 eV per atom and volumes by 1% on average. Its competing phases and elements may have used any of our builds. Put on one zero, their energies agreed within 0.13 meV per atom in nine of ten, but about one magnetic run in fifty ended in another state."}, "notes": ["A learned potential took the relaxation's first steps, and DFT finished it. No distortion of lower symmetry was looked for, except any that an order of spins or orbitals brings, so the crystal may be unstable against one.", "The hull is built from a list of measured and predicted phases of these elements, in the same method. Most of those were relaxed by a learned potential and then loosely by DFT, which in a few left the potential's cell as it was.", "In our tests the cohesive energies of 22 transition metals missed by 0.4 eV per atom on average, and a compound carries its elements' errors in proportion.", "A label such as Nb1 counts that element's sites, in the structure's order.", "The formation energy is relative to fcc Ca, bcc Nb, O₂ molecules and N₂ molecules.", "Our list of phases has no other structure of this formula, so none was compared.", "The relaxed crystal is itself among the listed phases, one from the Materials Project."], "values": {"formation_energy_eV_per_atom": -2.485, "energy_above_hull_meV_per_atom": 62, "cohesive_energy_eV_per_atom": 6.28, "band_gap_eV": 1.0, "gap_is_direct": true, "least_direct_gap_eV": 1.0, "density_g_per_cm3": 4.86, "volume_Å3_per_atom": 12.22, "magnetic_order": "none", "dimensions_of_bonding": 3, "is_polar": false, "nearest_neighbours_Å": {"Nb–N": 2.02, "Nb–O": 2.02, "Ca–O": 2.36}, "neighbours": {"Ca": "5 O at 2.36 to 2.86 Å and 3 N (1 at 2.42, 1 at 2.61 and 1 at 2.77 Å) [2 more O at 3.22 to 3.26 Å]", "Nb1": "2 N at 2.03 Å and 4 O (2 at 2.03 and 2 at 2.04 Å) [NbN₂O₄ octahedron]", "Nb2": "2 N at 2.02 Å and 4 O (2 at 2.02 and 2 at 2.04 Å) [NbN₂O₄ octahedron]", "O1": "2 Nb at 2.03 and 2.04 Å (151° apart) and 3 Ca (1 at 2.40, 1 at 2.56 and 1 at 2.86 Å)", "O2": "2 Nb at 2.02 and 2.04 Å (150° apart) and 2 Ca at 2.36 and 2.50 Å", "N": "2 Nb at 2.02 and 2.03 Å (154° apart) and 3 Ca (1 at 2.42, 1 at 2.61 and 1 at 2.77 Å)"}, "shortest_distances_of_other_pairs_Å": {"Ca–Nb": 3.22, "Ca–Ca": 3.85, "Nb–Nb": 3.92}, "lowest_mixture_of_other_formulas": [{"formula": "Ca4Nb2O9", "space_group": "P2_1/c", "share_of_atoms": 0.667, "formation_energy_eV_per_atom": -3.243, "structure_is_from": "the Materials Project"}, {"formula": "Nb3N5", "space_group": "Cmcm", "share_of_atoms": 0.178, "formation_energy_eV_per_atom": -1.075, "structure_is_from": "the Materials Project"}, {"formula": "CaNb2N4", "space_group": "Cmcm", "share_of_atoms": 0.156, "formation_energy_eV_per_atom": -1.25, "structure_is_by_analogy": true}], "energy_above_that_mixture_meV_per_atom": 62}, "measured": ["Measured on CaNbNO2 (alloy, Pnma): band gap 2.0 eV.", "Measured on CaNbO2N (alloy, Pnma): band gap 2.1 eV (optical absorption edge)."], "structure": {"cell": {"a": 5.52, "b": 5.644, "c": 9.576, "beta": 124.98}, "sites": [["Ca", "4e", 0.234, 0.0441, 0.7469], ["Nb", "2a", 0, 0, 0], ["Nb", "2d", 0.5, 0, 0.5], ["O", "4e", 0.2363, 0.712, 0.448], ["O", "4e", 0.3422, 0.0245, 0.2505], ["N", "4e", 0.1682, 0.2139, 0.4555]], "relaxed_in": "r²SCAN", "before_relaxation": {"source": "a calculated one from the Materials Project", "space_group": "P2_1/c", "cell": {"a": 5.574, "b": 5.715, "c": 9.696, "beta": 124.82}, "sites": [["Ca", "4e", 0.2337, 0.0447, 0.7469], ["Nb", "2a", 0, 0, 0], ["Nb", "2d", 0.5, 0, 0.5], ["O", "4e", 0.239, 0.7089, 0.4469], ["O", "4e", 0.342, 0.0258, 0.2506], ["N", "4e", 0.166, 0.2121, 0.4555]]}}, "notes_on_the_results": {"notes": ["Through its 5 O and 3 N, Ca shares faces with 2 Nb, edges with 4 Ca and 4 Nb, and corners with 6 Ca and 2 Nb. Through its 4 O and 2 N, each Nb shares faces with 2 Ca, edges with 4 Ca, and corners with 2 Ca and 6 Nb (Nb–O/N–Nb 150 to 154°).", "No moments survive from a start with parallel spins.", "The band gap is direct, at Γ.", "At its size, the gap in r²SCAN is typically 20 to 40% too narrow, by our tests, and can be under half the real one."]}, "run_times": {"relaxation_and_ground_state": ["The learned potential PET-MAD, first guess at the structure, which DFT may not use (20 atoms): 15 s on 4 vCPUs (AMD EPYC).", "r²SCAN single point (20 atoms, 36 k-points, spin-polarised): 15 s on 4 vCPUs (AMD EPYC).", "r²SCAN single point (20 atoms, 150 k-points): 11 s on 16 vCPUs (AMD EPYC).", "r²SCAN relaxation (20 atoms, 36 k-points, 5 steps): 13 s on 16 vCPUs (AMD EPYC).", "r²SCAN single point with band energies (20 atoms, 36 k-points, bands at 91 k-points): 13 s on 16 vCPUs (AMD EPYC).", "r²SCAN single point with band energies, 3 runs (20 atoms, 36 k-points): from 14 s (bands at 10 k-points) to 19 s (bands at 31 k-points) on 4 vCPUs (AMD EPYC), summing to 48 s.", "Together these used 15 vCPU-minutes."]}}